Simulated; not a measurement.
{"formula": "In2Te3", "space_group": "I4_1md", "property": "point defect", "of": {"defect": "interstitial In"}, "method": {"name": "HSE06 supercell at one k-point, with the atoms held where r²SCAN+rVV10 left them after a search in PBEsol, and corrected for its size", "program": "VASP 6.6.1, with our DFT code for the band gap and the permittivities, and pydefect 0.10.1 for the correction"}, "notes": ["Charges from +3 to +1 were calculated, in a supercell of 50 atoms whose images lie 12.4 Å apart. There, at one mean-value k-point, away from Γ, VASP relaxed ten defect structures with PBEsol, and then, with r²SCAN+rVV10, the best at each charge that the defect held. A relaxation stops, often at its first step in the second functional, once it is predicted to gain under 4 meV more in the first or 8 meV in the second, and that gain is counted. One that runs out of steps may have up to 50 meV left. The size correction (after Kumagai and Oba) uses a static permittivity of 8.1 to 9.8 by axis.", "Each charge's spin was chosen at a k-point that splits degenerate levels, and in PBEsol unless another came close there, so a higher one may be the true one. Only its likeliest places were calculated, so a lower one may have been missed. Only the nearest neighbours are listed, so longer bonds may be left out.", "A shallow level's depth isn't the hybrid's own, since the model takes its mass and permittivity from the study in r²SCAN.", "The remaining notes are on the crystal's structure and ground state.", "The gap in r²SCAN+rVV10 is typically 20 to 30% too narrow, by our tests.", "With spin–orbit coupling a gap in r²SCAN+rVV10 is usually too narrow, so it needn't be nearer the real one than the gap without."], "caution": "The crystal's structure or ground state is in some doubt; see the notes after the results.", "values": {"host_band_gap_eV": 1.92, "stable_charges": [2, 1, 0], "further_charges_may_be_stable": true, "transition_levels": [{"charges": "+2/+1", "above_valence_band_eV": 0.01, "below_conduction_band_eV": 1.91}, {"charges": "+1/0", "above_valence_band_eV": 1.85, "below_conduction_band_eV": 0.07, "kind": "shallow donor"}]}, "structure": {"cell": {"a": 8.071, "c": 12.424}, "sites": [["In", "8b", 0, 0.2342, 0], ["Te", "4a", 0, 0, 0.6119], ["Te", "8b", 0, 0.2385, 0.2251]], "relaxed_in": "r²SCAN+rVV10", "starting_structure": "a calculated one from the Alexandria database"}, "ground_state": {"method": "r²SCAN+rVV10", "program": "our DFT code", "energy_above_hull_meV_per_atom": 39, "magnetic_order": "none"}, "notes_on_the_results": {"notes": ["VASP then ran HSE06 on three of the defect's structures and on the perfect cell, with the atoms held. Those are the states that were stable in r²SCAN or might become so, and the hybrid hasn't tested any other charge. The valence-band top is the perfect cell's highest level, moved by r²SCAN's step from its k-point to the true top, and the gap of 1.9 eV is HSE06's by our DFT code. These values leave out spin–orbit coupling, which narrows the ground state's gap by 0.21 eV.", "As the Fermi level rises through the gap, the defect's charge goes from +2 to +1, then 0. (+2/+1) lies 0.01 eV above the valence-band top and 1.91 eV below the conduction-band bottom. (+1/0) is shallow: no supercell had that charge, and a hydrogen-like model with a calculated band mass of 0.41 free-electron masses binds it by roughly 0.065 eV. No negative state was found to be stable in the gap.", "Counting from the valence-band top, the study from r²SCAN+rVV10's energies, in the same gap, has (+1/0) shallow, about 0.065 eV from the conduction-band bottom by a hydrogen-like model.", "At a charge of +2, with one unpaired electron and 51% of the atoms' spin on one In and one Te, it has 5 Te at 3.10 to 3.33 Å, and 3 Te atoms have moved 0.7 to 0.9 Å off their sites. At a charge of +1, it has 6 Te at 3.18 to 3.80 Å, and one Te atom has moved 1.2 Å away from it.", "At a charge of +3 at least one starting structure didn't settle, or rearranged the whole cell, and is left out. No run was made at a charge of 0, so a deeper state there isn't ruled out. No run was made at a negative charge, since the search stops where PBEsol shows no level of the defect's own for more electrons, so such a state isn't ruled out. That near the valence-band top, and at so high a charge, (+2/+1) may not lie in the gap at all, given the error of the correction for the cell's size.", "The remaining notes are on the crystal's structure and ground state.", "The crystal lies 39 meV per atom above another structure of this formula, one from our own calculations in space group Cc."], "on_the_method": {"known_error": "This sort of defect wasn't checked systematically, but donors' levels deeper than 0.1 eV were 0.3 eV from measured ones on average, and anion vacancies' 0.5 eV."}}, "run_times": {"this_property": ["Our DFT code, r²SCAN single point, 2 runs (10 atoms): 11 s (3×3×3 k-mesh) and 19 s (5×5×5 k-mesh) on 4 vCPUs (AMD EPYC).", "Our DFT code, r²SCAN single point with band energies, 2 runs (10 atoms, 3×3×3 k-mesh): 14 s (bands at 8 k-points) and 30 s (bands at 37 k-points) on 4 vCPUs (AMD EPYC).", "Our DFT code, HSE06 single point with band energies (10 atoms, 3×3×3 k-mesh, bands at 1 k-point): 50 s on 16 vCPUs (AMD EPYC).", "Our DFT code, r²SCAN single point with band energies (10 atoms, 75 k-points, bands at 4 k-points): 13 s on 4 vCPUs (AMD EPYC).", "Our DFT code, r²SCAN DFPT Γ-point phonons, permittivity and Born charges with their ground state (10 atoms, 75 k-points, further k-points of its own for the field's response): 72 s on 16 vCPUs (AMD EPYC).", "pydefect, finite-size charge corrections, 16 runs: 2 to 3 s each on 4 vCPUs, summing to 39 s.", "Its runs, timed or not, include those on the perfect crystal, and the semilocal search for the defect's structures."]}}